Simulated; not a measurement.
{"stack_from_the_bottom_up": "Mo(110) | one sheet of graphene | Ru(0001)", "subject": "The electrical resistance and the adhesion of a thin crystalline layer between two conductors, as at the floor of a via in a chip's wiring.", "series": ["Mo(110) | one sheet of graphene | another conductor (what changes is that conductor, and with it the match of the lattices)", "Ru(0001) | one sheet of graphene | another conductor (what changes is that conductor, and with it the match of the lattices)", "Liners between Mo(110) and Ru(0001) (what changes is the liner, which is one sheet, a film of about 1 nm, or a few such films)"], "method": {"structure": "Plane-wave PAW r²SCAN+rVV10 in our DFT code, at 0 K, with a smooth cutoff centred on 450 eV and no spin–orbit coupling. The slab has 223 atoms and 119 Å², with vacuum beyond it and a dipole correction. Its crystals share one plane lattice, at which each bulk was relaxed along the normal. Each lead's outer planes keep that bulk's spacing, and the upper ones move as one block. The rest was relaxed with 6 k-points in the plane and 0.2 eV of Gaussian smearing, without spin.", "search": "The learned potentials PET-MAD-XS and PET-MAD proposed forms, in 360 relaxations and short anneals. Those varied each crystal's translation and twin, and the number of each lead's atoms at its face (by whole formula units), which come from or go to its bulk. 2 of 2 independent searches ended within 0.01 J/m² of PET-MAD's lowest. r²SCAN+rVV10 relaxed 6 forms, and the lowest that kept both leads' crystals whole is given, whose start PET-MAD had put 0.02 J/m² over its own. The faces, their terminations and orientation, and the repeat were chosen, and not searched. The interfaces were kept sharp, so mixing and reaction weren't tried.", "resistance": "Landauer transmission at zero bias between two semi-infinite perfect crystals, from plane-wave PAW DFT in our DFT code, in r²SCAN, PBEsol and LAK (the meta-GGA of Lebeda, Aschebrock and Kümmel), all on one structure. The junction's potential comes from a slab of 416 atoms, with about 15 Å or more of each crystal, k-points that span 38 Å or more, a Gaussian smearing of 0.1 eV and no search for lower electronic states. Each crystal's potential comes from a bulk run of its own. The plane waves fade out smoothly around 450 eV in r²SCAN, 390 eV in PBEsol and 570 eV in LAK. The conductance per area, G, is averaged over the electrons' energies at 300 K, with the atoms at rest, and is summed over 42 inequivalent k-points in r²SCAN, on a fixed mesh of 10×8. With G₁ and G₂ the perfect crystals' ballistic conductances, the specific resistance is 1/G − (1/G₁ + 1/G₂)/2, a formula that takes the arriving electrons' directions to be randomised. 1 fΩ m² is 10⁻¹⁵ Ω m².", "adhesion": "The work of adhesion parts two materials. A bare lead is left with a perfect, pure face, for which any atoms come from or go to its bulk, and a film stays on its other side. Each half keeps the stack's plane lattice, and was shaken and relaxed by r²SCAN+rVV10, with no search for reconstructions. The energies are single points with 16 k-points and 0.15 eV of smearing, extrapolated to none, each with a search for lower electronic states, which tries other magnetic orders in r²SCAN+rVV10 only. rev-vdW-DF2 and vdW-DF-cx use r²SCAN+rVV10's structures, scaled evenly to their own mean volume of the two leads."}, "checks_and_errors": {"resistance": "This method missed its lab check. On sharp joins of 27 pairs of elemental metals, the main method differed from the resistances measured in cold, mostly sputtered multilayers by a factor of 1.8 on average, with 16 too high, and several off by over threefold. A magnet counted by a quarter of the sum of its two spins' resistances. Without the 4 pairs that mix most in those samples the mean factor was 1.6. Where two pairs' measurements differ by over 75%, it ordered them rightly 83% of the time. Through a layer of h-BN it was many orders of magnitude under the one measurement, whose transferred sheet may not have been in clean contact. We found no usable measurement for a conducting liner, a residue or a compound's join. As a second code, SIESTA with TBtrans repeated 88 of our smaller junctions in PBEsol, on the same structures and by the same formula. Of those, 53 had a liner or residue, and 81 were drawn at random. It gave no result on 2 more. It hadn't finished 2 more. Our DFT code's whole resistance differed from SIESTA's by a median 1.9%, and by at most 17%.", "adhesion": "Works of adhesion missed our lab check, on 12 similar pairs, nearly all with Cu. Clean cells at 0 K differed from the measurements, most of which were made hot, by 99% of their size on average (10 too high).", "our_tests_of_these_stacks": "In 12 stacks, longer leads with refined k-points moved the resistance by under 4%, but by 9% through graphene. In eight, denser k-points moved the work by under 1%. Relaxing 4 Å more of each lead moved the work by up to 3%, and the resistance by up to 4% in six joins and by 5, 9 and 21% through three crystalline films. In 11 such stacks drawn at random, a search of twice the effort from another seed found a form over 0.01 J/m² lower once, by 0.08 J/m². The match matters more: Mo(001) | TiN(001) | Mo(001) had about three times the resistance and twice the adhesion with Mo[100] along TiN[110], atom for atom, as with their cube axes aligned, at 8:9 cells.", "limits": "The film has no vacancies or grain boundaries, and its atoms are at rest, so it lacks a real film's own resistivity, and its resistance needn't rise with its thickness. A real liner is often amorphous, off its formula or oxidised. A small repeat has no widely spaced misfit dislocations, and fixes the crystals' orientation and strain."}, "layers_in_r²SCAN+rVV10": {"lower Mo": {"crystal": "bcc", "surface_cells": 17, "principal_strains_in_the_plane_percent": [2.0, -1.5], "strain_along_the_normal_percent": -0.2}, "graphene": {"crystal": "graphene", "surface_cells": 24, "principal_strains_in_the_plane_percent": [-2.4, -2.4], "height_from_its_lowest_atom_to_its_highest_A": 1.24, "mean_and_largest_distance_of_an_atom_from_its_crystal's_site_A": [0.41, 0.7], "least_angle_between_its_closest_rows_(zigzag_in_the_sheet)_and_those_of_the_crystal_below_deg": 5}, "upper Ru": {"crystal": "hcp", "surface_cells": 18, "principal_strains_in_the_plane_percent": [2.6, 2.6], "strain_along_the_normal_percent": -1.4, "least_angle_between_its_closest_rows_(zigzag_in_the_sheet)_and_those_of_the_crystal_below_deg": 29}, "atoms_added_to_the_lower_and_the_upper_lead's_perfect_face": [0, 0]}, "resistance": {"by_method": {"r²SCAN": {"specific_resistance_fOhm_m2": 2.92, "conductance_per_fOhm_m2": 0.2744, "perfect_crystal's_ballistic_conductance_per_fOhm_m2": {"lower Mo": 1.17, "upper Ru": 1.68}, "percent_of_channels_reflected": {"lower Mo": 76.5, "upper Ru": 83.6}, "percent_that_must_reflect_for_want_of_a_channel_at_the_same_wavevector_of_this_cell": {"lower Mo": 0.0, "upper Ru": 30.0}, "change_in_the_resistance_on_every_other_k_point_percent": 1.2}, "PBEsol": {"specific_resistance_fOhm_m2": 2.7, "conductance_per_fOhm_m2": 0.2925, "perfect_crystal's_ballistic_conductance_per_fOhm_m2": {"lower Mo": 1.2, "upper Ru": 1.67}, "percent_of_channels_reflected": {"lower Mo": 75.6, "upper Ru": 82.4}, "percent_that_must_reflect_for_want_of_a_channel_at_the_same_wavevector_of_this_cell": {"lower Mo": 0.0, "upper Ru": 28.0}, "change_in_the_resistance_on_every_other_k_point_percent": 1.4}, "LAK": {"specific_resistance_fOhm_m2": 3.14, "conductance_per_fOhm_m2": 0.2575, "perfect_crystal's_ballistic_conductance_per_fOhm_m2": {"lower Mo": 1.12, "upper Ru": 1.68}, "percent_of_channels_reflected": {"lower Mo": 77.0, "upper Ru": 84.7}, "percent_that_must_reflect_for_want_of_a_channel_at_the_same_wavevector_of_this_cell": {"lower Mo": 0.0, "upper Ru": 33.0}, "change_in_the_resistance_on_every_other_k_point_percent": 0.8}}, "range_across_methods_as_percent_of_their_mean": 15.0, "what_it_adds_to_a_via_of_10_by_10_nm_in_r²SCAN_ohm": 29.2}, "adhesion": {"lower Mo | graphene": {"work_of_adhesion_J_m2": {"r²SCAN+rVV10": 1.47, "rev-vdW-DF2": 1.34, "vdW-DF-cx": 1.6}, "work_functions_of_the_parted_faces_in_r²SCAN+rVV10_eV": {"lower half": 4.62, "upper half": 3.77}}, "graphene | upper Ru": {"work_of_adhesion_J_m2": {"r²SCAN+rVV10": 1.28, "rev-vdW-DF2": 1.1, "vdW-DF-cx": 1.33}, "work_functions_of_the_parted_faces_in_r²SCAN+rVV10_eV": {"lower half": 3.67, "upper half": 4.95}}}, "other_low_forms": [{"r²SCAN+rVV10_energy_over_the_given_form_J_m2": 0.024, "r²SCAN_specific_resistance_fOhm_m2": 2.74}], "with_copper_for_comparison": {"Cu(111) | one sheet of graphene | Cu(111)": {"specific_resistance_fOhm_m2": {"r²SCAN": 21.9, "PBEsol": 17.9, "LAK": 26.0}, "work_of_adhesion_J_m2": {"r²SCAN+rVV10": 0.52, "rev-vdW-DF2": 0.4, "vdW-DF-cx": 0.48}}}, "bonds_and_charges_in_r²SCAN+rVV10": {"lower Mo | graphene": {"spacing_of_the_two_first_layers_A": 2.56, "their_ranges_of_heights_A": [0.2, 1.24], "pairs_of_the_two_materials": {"Mo-C": {"shortest_A": 2.23, "within_2.65_A": {"per_nm2": 27.7, "mean_A": 2.44}}}, "atoms_at_the_interface": {"lower Mo": {"Mo": {"atoms": 17, "mean_bader_charge_e": 0.19}}, "graphene": {"C": {"atoms": 48, "mean_bader_charge_e": -0.11}}}}, "graphene | upper Ru": {"spacing_of_the_two_first_layers_A": 2.72, "their_ranges_of_heights_A": [1.24, 0.14], "pairs_of_the_two_materials": {"C-Ru": {"shortest_A": 2.16, "within_2.65_A": {"per_nm2": 13.4, "mean_A": 2.3}}}, "atoms_at_the_interface": {"graphene": {"C": {"atoms": 48, "mean_bader_charge_e": -0.11}}, "upper Ru": {"Ru": {"atoms": 18, "mean_bader_charge_e": 0.04}}}}, "the leads' deeper relaxed planes": {"lower Mo": {"Mo": {"atoms": 34, "mean_bader_charge_e": 0.02}}, "upper Ru": {"Ru": {"atoms": 36, "mean_bader_charge_e": 0.02}}}, "net_bader_charge_e_per_nm2": {"lower Mo": 3.2, "graphene": -4.5, "upper Ru": 1.3}}, "notes": ["The graphene is buckled or distorted, with its atoms 0.4 Å from its crystal's sites on average, and up to 0.7 Å."], "structure": {"about": "The relaxed slab. Its first 34 atoms and its next 36 are perfect crystal, which the lower and the upper lead continue.", "cell_A": [[9.5806, 0.0, 0.0], [2.3952, 12.4456, 0.0], [0.0, 0.0, 36.0]], "atoms_A": [["Mo", 4.649, 6.589, 8.718], ["Mo", 7.326, 5.857, 8.718], ["Mo", 10.003, 5.125, 8.718], ["Mo", 3.1, 4.393, 8.718], ["Mo", 5.777, 3.66, 8.718], ["Mo", 8.453, 2.928, 8.718], ["Mo", 1.55, 2.196, 8.718], ["Mo", 4.227, 1.464, 8.718], ["Mo", 6.904, 0.732, 8.718], ["Mo", 0.0, 0.0, 8.718], ["Mo", 5.072, 11.713, 8.718], ["Mo", 7.749, 10.981, 8.718], ["Mo", 10.426, 10.249, 8.718], ["Mo", 3.522, 9.517, 8.718], ["Mo", 6.199, 8.785, 8.718], ["Mo", 8.876, 8.053, 8.718], ["Mo", 1.972, 7.321, 8.718], ["Mo", 5.213, 5.125, 6.5], ["Mo", 7.89, 4.393, 6.5], ["Mo", 0.986, 3.66, 6.5], ["Mo", 3.663, 2.928, 6.5], ["Mo", 6.34, 2.196, 6.5], ["Mo", 9.017, 1.464, 6.5], ["Mo", 2.113, 0.732, 6.5], ["Mo", 4.79, 0.0, 6.5], ["Mo", 9.862, 11.713, 6.5], ["Mo", 2.959, 10.981, 6.5], ["Mo", 5.636, 10.249, 6.5], ["Mo", 8.313, 9.517, 6.5], ["Mo", 10.99, 8.785, 6.5], ["Mo", 4.086, 8.053, 6.5], ["Mo", 6.763, 7.321, 6.5], ["Mo", 9.44, 6.589, 6.5], ["Mo", 2.536, 5.857, 6.5], ["Ru", 6.532, 11.068, 26.854], ["Ru", 8.927, 9.685, 26.854], ["Ru", 1.741, 8.303, 26.854], ["Ru", 4.136, 6.92, 26.854], ["Ru", 6.532, 5.537, 26.854], ["Ru", 8.927, 4.154, 26.854], ["Ru", 1.741, 2.771, 26.854], ["Ru", 4.136, 1.388, 26.854], ["Ru", 6.532, 0.006, 26.854], ["Ru", 11.322, 11.068, 26.854], ["Ru", 4.136, 9.685, 26.854], ["Ru", 6.532, 8.303, 26.854], ["Ru", 8.927, 6.92, 26.854], ["Ru", 1.741, 5.537, 26.854], ["Ru", 4.136, 4.154, 26.854], ["Ru", 6.532, 2.771, 26.854], ["Ru", 8.927, 1.388, 26.854], ["Ru", 1.741, 0.006, 26.854], ["Ru", 8.128, 11.068, 28.951], ["Ru", 10.524, 9.685, 28.951], ["Ru", 3.338, 8.303, 28.951], ["Ru", 5.733, 6.92, 28.951], ["Ru", 8.128, 5.537, 28.951], ["Ru", 0.943, 4.154, 28.951], ["Ru", 3.338, 2.771, 28.951], ["Ru", 5.733, 1.388, 28.951], ["Ru", 8.128, 0.006, 28.951], ["Ru", 3.338, 11.068, 28.951], ["Ru", 5.733, 9.685, 28.951], ["Ru", 8.128, 8.303, 28.951], ["Ru", 10.524, 6.92, 28.951], ["Ru", 3.338, 5.537, 28.951], ["Ru", 5.733, 4.154, 28.951], ["Ru", 8.128, 2.771, 28.951], ["Ru", 0.943, 1.388, 28.951], ["Ru", 3.338, 0.006, 28.951], ["Mo", 2.93, 11.004, 15.254], ["Mo", 5.663, 10.265, 15.437], ["Mo", 8.288, 9.485, 15.402], ["Mo", 10.964, 8.782, 15.298], ["Mo", 4.111, 8.064, 15.341], ["Mo", 6.76, 7.33, 15.315], ["Mo", 9.399, 6.563, 15.385], ["Mo", 2.539, 5.852, 15.258], ["Mo", 5.237, 5.158, 15.369], ["Mo", 7.87, 4.379, 15.424], ["Mo", 1.025, 3.649, 15.235], ["Mo", 3.73, 2.92, 15.381], ["Mo", 6.331, 2.203, 15.285], ["Mo", 8.98, 1.48, 15.304], ["Mo", 2.138, 0.735, 15.301], ["Mo", 7.203, 12.432, 15.283], ["Mo", 9.804, 11.714, 15.35], ["Mo", 3.53, 9.508, 13.153], ["Mo", 6.199, 8.776, 13.187], ["Mo", 8.869, 8.069, 13.175], ["Mo", 1.968, 7.327, 13.147], ["Mo", 4.657, 6.57, 13.151], ["Mo", 7.334, 5.869, 13.183], ["Mo", 9.987, 5.145, 13.159], ["Mo", 3.135, 4.372, 13.147], ["Mo", 5.805, 3.652, 13.189], ["Mo", 8.459, 2.943, 13.152], ["Mo", 1.571, 2.184, 13.141], ["Mo", 4.232, 1.447, 13.155], ["Mo", 6.901, 0.747, 13.153], ["Mo", 9.561, 0.016, 13.145], ["Mo", 5.067, 11.696, 13.153], ["Mo", 7.717, 10.984, 13.198], ["Mo", 10.395, 10.263, 13.154], ["Mo", 4.09, 8.052, 10.942], ["Mo", 6.765, 7.321, 10.947], ["Mo", 9.437, 6.592, 10.943], ["Mo", 2.538, 5.857, 10.936], ["Mo", 5.221, 5.126, 10.938], ["Mo", 7.889, 4.397, 10.945], ["Mo", 0.993, 3.665, 10.934], ["Mo", 3.674, 2.926, 10.938], ["Mo", 6.342, 2.198, 10.94], ["Mo", 9.02, 1.468, 10.934], ["Mo", 2.111, 0.726, 10.935], ["Mo", 4.791, -0.002, 10.941], ["Mo", 9.851, 11.713, 10.941], ["Mo", 2.952, 10.977, 10.936], ["Mo", 5.638, 10.247, 10.944], ["Mo", 8.307, 9.514, 10.942], ["Mo", 10.986, 8.786, 10.938], ["C", 8.514, 3.613, 17.671], ["C", 6.218, 3.596, 18.526], ["C", 3.88, 3.561, 17.718], ["C", 1.413, 3.591, 17.444], ["C", 9.76, 5.688, 17.569], ["C", 7.493, 5.635, 18.546], ["C", 5.135, 5.633, 17.712], ["C", 2.659, 5.663, 17.477], ["C", 10.985, 7.743, 17.509], ["C", 8.637, 7.766, 18.277], ["C", 6.159, 7.708, 18.476], ["C", 3.883, 7.741, 17.585], ["C", 2.615, 9.809, 17.376], ["C", 9.701, 9.821, 17.516], ["C", 7.398, 9.808, 18.446], ["C", 5.077, 9.812, 17.789], ["C", 3.859, 11.874, 17.411], ["C", 10.948, 11.9, 17.518], ["C", 8.638, 11.861, 18.388], ["C", 6.128, 11.884, 18.426], ["C", 2.667, 1.491, 17.675], ["C", 9.774, 1.523, 17.496], ["C", 7.467, 1.521, 18.327], ["C", 4.991, 1.525, 18.551], ["C", 8.541, 5.003, 17.777], ["C", 6.193, 4.988, 18.457], ["C", 3.91, 4.959, 17.476], ["C", 1.416, 4.995, 17.35], ["C", 9.79, 7.052, 17.814], ["C", 7.446, 7.062, 18.593], ["C", 5.106, 7.048, 17.795], ["C", 2.657, 7.057, 17.407], ["C", 10.965, 9.131, 17.534], ["C", 8.523, 9.132, 17.893], ["C", 6.116, 9.15, 18.545], ["C", 3.872, 9.131, 17.501], ["C", 2.614, 11.205, 17.46], ["C", 9.717, 11.236, 17.675], ["C", 7.397, 11.206, 18.528], ["C", 5.096, 11.196, 17.688], ["C", 1.446, 0.829, 17.476], ["C", 8.562, 0.855, 17.713], ["C", 6.246, 0.832, 18.569], ["C", 3.743, 0.837, 18.375], ["C", 2.656, 2.892, 17.543], ["C", 9.753, 2.926, 17.428], ["C", 7.504, 2.925, 18.446], ["C", 5.01, 2.905, 18.257], ["Ru", 8.186, 11.074, 20.535], ["Ru", 10.587, 9.679, 20.643], ["Ru", 3.305, 8.309, 20.648], ["Ru", 5.708, 6.989, 20.631], ["Ru", 8.1, 5.522, 20.641], ["Ru", 0.97, 4.14, 20.644], ["Ru", 3.275, 2.819, 20.644], ["Ru", 5.725, 1.394, 20.641], ["Ru", 8.169, -0.004, 20.644], ["Ru", 3.324, 11.057, 20.636], ["Ru", 5.726, 9.651, 20.644], ["Ru", 8.278, 8.24, 20.53], ["Ru", 10.571, 6.904, 20.629], ["Ru", 3.304, 5.553, 20.637], ["Ru", 5.718, 4.211, 20.547], ["Ru", 8.114, 2.776, 20.593], ["Ru", 0.938, 1.409, 20.641], ["Ru", 3.263, 0.044, 20.504], ["Ru", 6.533, 11.083, 22.646], ["Ru", 8.928, 9.671, 22.63], ["Ru", 1.736, 8.304, 22.648], ["Ru", 4.128, 6.917, 22.653], ["Ru", 6.522, 5.55, 22.66], ["Ru", 8.914, 4.142, 22.637], ["Ru", 1.736, 2.769, 22.651], ["Ru", 4.11, 1.395, 22.668], ["Ru", 8.932, 12.429, 22.66], ["Ru", 11.324, 11.071, 22.639], ["Ru", 4.132, 9.692, 22.662], ["Ru", 6.553, 8.314, 22.66], ["Ru", 8.935, 6.923, 22.647], ["Ru", 1.747, 5.539, 22.643], ["Ru", 4.126, 4.158, 22.649], ["Ru", 6.539, 2.778, 22.666], ["Ru", 8.934, 1.381, 22.648], ["Ru", 1.74, 0.003, 22.641], ["Ru", 8.127, 11.063, 24.757], ["Ru", 10.515, 9.686, 24.761], ["Ru", 3.339, 8.302, 24.756], ["Ru", 5.737, 6.925, 24.754], ["Ru", 8.131, 5.534, 24.761], ["Ru", 0.935, 4.153, 24.759], ["Ru", 3.339, 2.768, 24.765], ["Ru", 5.73, 1.386, 24.755], ["Ru", 8.123, 0.006, 24.764], ["Ru", 3.337, 11.07, 24.76], ["Ru", 5.739, 9.691, 24.752], ["Ru", 8.132, 8.302, 24.754], ["Ru", 10.519, 6.915, 24.759], ["Ru", 3.338, 5.534, 24.764], ["Ru", 5.731, 4.158, 24.746], ["Ru", 8.131, 2.769, 24.761], ["Ru", 0.939, 1.383, 24.763], ["Ru", 3.337, 0.003, 24.751]]}, "run_times": ["r²SCAN+rVV10 relaxation of a bulk crystal, in our DFT code (1 atoms): 9 s on 16 vCPUs (AMD EPYC).", "r²SCAN+rVV10 relaxation of a bulk crystal, in our DFT code, 2 runs (2 to 4 atoms): 7 to 8 s each on 8 vCPUs (AMD EPYC).", "r²SCAN+rVV10 relaxation of the bulk crystals on their common plane lattice, in our DFT code (1 atoms): 63 s on 16 vCPUs (Intel Xeon).", "search for the stack's forms with the learned potentials PET-MAD-XS and PET-MAD, 2 runs (223 atoms): 2,022 to 2,143 s each on 16 vCPUs (AMD EPYC).", "r²SCAN+rVV10 relaxation of the stack, in our DFT code, 6 runs (221 to 223 atoms): 57 to 141 s each on one H100.", "r²SCAN+rVV10 single point of a strained bulk crystal, in our DFT code, 2 runs (1 to 2 atoms): 32 to 35 s each on 16 vCPUs (AMD EPYC, Intel Xeon).", "r²SCAN+rVV10 single point, in our DFT code, 2 runs (223 atoms): 139 to 148 s each on one H100.", "r²SCAN+rVV10 relaxation of one of the parted halves, in our DFT code, 2 runs (85 to 90 atoms): 213 to 303 s each on 16 vCPUs (Intel Xeon).", "r²SCAN+rVV10 single point, in our DFT code, in which at least one calculation stopped for want of memory, 2 runs: 853 to 1,448 s each on 16 vCPUs (Intel Xeon).", "r²SCAN+rVV10 single point, in our DFT code, 4 runs (85 to 138 atoms): 600 to 2,052 s each on 32 vCPUs (AMD EPYC, Intel Xeon).", "rev-vdW-DF2 relaxation of a bulk crystal, in our DFT code, 2 runs (1 to 2 atoms): 6 to 9 s each on 16 vCPUs (AMD EPYC).", "rev-vdW-DF2 single point, in our DFT code, in which at least one calculation stopped for want of memory, 2 runs: 828 to 1,190 s each on 16 vCPUs (Intel Xeon).", "rev-vdW-DF2 single point, in our DFT code, 4 runs (85 to 138 atoms): 401 to 961 s each on 32 vCPUs (AMD EPYC, Intel Xeon).", "vdW-DF-cx relaxation of a bulk crystal, in our DFT code, 2 runs (1 to 2 atoms): 7 to 9 s each on 16 vCPUs (AMD EPYC).", "vdW-DF-cx single point, in our DFT code (85 atoms): 1,803 s on 16 vCPUs (Intel Xeon Platinum 8488C).", "r²SCAN+rVV10 relaxation of one of the parted halves, in our DFT code, 2 runs (133 to 138 atoms): 141 to 166 s each on one H100.", "vdW-DF-cx single point, in our DFT code, 2 runs (133 to 138 atoms): 458 to 527 s each on 32 vCPUs (AMD EPYC, Intel Xeon).", "rev-vdW-DF2 single point, in our DFT code (223 atoms): 1,469 s on 60 vCPUs (AMD EPYC).", "vdW-DF-cx single point, in our DFT code (223 atoms): 1,123 s on 60 vCPUs (AMD EPYC).", "vdW-DF-cx single point, in our DFT code, in which at least one calculation stopped for want of memory: 392 s on 16 vCPUs (AMD EPYC).", "vdW-DF-cx single point, in our DFT code (90 atoms): 29 s on one H100.", "r²SCAN transmission in our DFT code, 2 runs (416 atoms): 286 to 287 s each on one H100.", "PBEsol transmission in our DFT code (416 atoms): 274 s on one H100.", "LAK transmission in our DFT code (416 atoms): 572 s on one H100."]}